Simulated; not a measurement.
{"formula": "Ag3FeF7", "space_group": "Cm", "property": "orbital make-up of the electronic states", "method": {"name": "r²SCAN+U (U = 2.5 eV on Fe), with Löwdin's projections of the states", "program": "our DFT code", "known_error": "In our tests on eleven compounds of Cr to Ni, VASP's U, which acts on other orbitals than our DFT code's, gave the d states 1 to 9 points more of the valence edge, in one made the lowest empty state another band's, and moved the d states' centre up by up to 0.4 eV and the anion's p down by up to 0.6 in the five where those were compared, while another choice of orbitals often changes a share by 10 to 60% of itself."}, "notes": ["Our DFT code projects the states on free atoms' orbitals, made orthogonal by Löwdin's method, and our own script averages over energy, so counts and shares are approximate.", "A shell's centre is the mean energy of the middle 80% of its filled states, over all its element's atoms, and its marks are the means around their 10% and 90% points. Its count includes its share of the bonds, so a formally empty shell has one too.", "What a shell has below the lowest energy that is counted, as in the 2s bands of N, O and F, is left out, so its count can be short.", "Energies are from the valence-band top, and states are counted down to −12 eV. A shell may have gaps between its marks, so its centre is a mean and needn't be a level. Weight in a distant band can pull a mark far out, and the centre too.", "The U lowers the filled states of the shell that it acts on and raises the empty ones, so these figures depend on its size.", "The shares of the highest filled and the lowest empty state are means over any states that are degenerate with them. Those within 0.3 eV can differ, since a flatter band nearby can outweigh that state.", "The rest of the states lies in shells that aren't named, such as most elements' outer s, or in no orbital, as between the atoms. Most metals' empty p shells aren't projected on, so their neighbours' counts and shares take in part of that weight.", "The remaining notes are on the crystal's structure and ground state.", "In our tests on five chlorides and bromides, the gap in r²SCAN with a U was up to 1.5 eV too narrow. We have tested no fluoride, whose gap may be several eV too narrow.", "r²SCAN+U can choose the wrong magnetic order, or give one to a crystal that really has none."], "caution": "The crystal's structure or ground state is in some doubt; see the notes after the results.", "values": {"filled_shells": {"Ag 4d": {"electrons_per_atom": 9.7, "centre_eV": -1.51, "lower_mark_eV": -4.0, "upper_mark_eV": -0.6}, "Fe 3d": {"electrons_per_atom": 5.5, "centre_eV": -6.53, "lower_mark_eV": -7.7, "upper_mark_eV": -2.7}, "F 2p": {"electrons_per_atom": 5.7, "centre_eV": -3.9, "lower_mark_eV": -5.5, "upper_mark_eV": -1.6}}, "shares_within_0.3_eV_of_the_valence_band_top_percent": {"Ag 4d": 70, "F 2p": 27, "Fe 3d": 1, "the rest": 2}, "shares_within_0.3_eV_of_the_conduction_band_bottom_percent": {"Ag 4d": 63, "F 2p": 34, "Fe 3d": 1, "the rest": 2}, "shares_of_the_highest_filled_state_percent": {"Ag 4d": 69, "F 2p": 29, "Fe 3d": 1, "the rest": 1}, "shares_of_the_lowest_empty_state_percent": {"Ag 4d": 67, "F 2p": 29, "the rest": 4}, "other_spins_edge_below_the_valence_band_top_eV": 0.31, "other_spins_edge_above_the_conduction_band_bottom_eV": 1.95, "top_and_bottom_have_opposite_spins": false}, "structure": {"cell": {"a": 7.988, "b": 7.495, "c": 6.002, "beta": 122.99}, "sites": [["Ag", "2a", 0, 0, 0], ["Ag", "4b", 0.0105, 0.2532, 0.5564], ["Fe", "2a", 0.5079, 0, 1.0563], ["F", "2a", 0.3519, 0, 0.2154], ["F", "2a", 0.6214, 0, 0.8317], ["F", "2a", 1.006, 0, 0.3991], ["F", "4b", 0.1747, 0.3153, 0.2946], ["F", "4b", 0.3447, 0.1969, 0.8261]], "relaxed_in": "r²SCAN+U (U = 2.5 eV on Fe)", "starting_structure": "a calculated one from the Alexandria database"}, "ground_state": {"method": "r²SCAN+U", "program": "our DFT code", "energy_above_hull_meV_per_atom": 33, "magnetic_order": "ferrimagnetic"}, "notes_on_the_results": {"notes": ["The remaining notes are on the crystal's structure and ground state.", "The crystal's relaxation moved far from the starting structure.", "Another structure of this formula, one built by analogy with a form of Ag₂NiFeF₇, in space group Cmmm, lies 30 meV per atom below the crystal.", "The electrons with a U may settle in several states, and this is the lowest that a search found in this cell."]}, "run_times": {"this_property": ["Our DFT code, r²SCAN+U single point with density of states (11 atoms, 6×6×6 k-mesh, 11×11×11 k-mesh for the density of states, spin-polarised): 84 s on 16 vCPUs (AMD EPYC)."]}}